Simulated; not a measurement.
{"formula": "FrSc(SeO4)2", "space_group": "P-3", "property": "point defect", "of": {"defect": "Zn on Sc's site"}, "method": {"name": "HSE06 supercell at one k-point, with the atoms held where r²SCAN left them after a search in PBEsol, and corrected for its size", "program": "VASP 6.6.1, with our DFT code for the band gap and the permittivities, and pydefect 0.10.1 for the correction", "known_error": "Only two deep acceptors' levels were checked, which were 0.06 and 0.13 eV deeper than measured; it binds localised holes less deeply than our study in r²SCAN, by up to 2 eV in the widest gaps."}, "notes": ["Charges from +1 to −1 were calculated, in a supercell of 48 atoms whose images lie 10.5 Å apart. There, at one mean-value k-point, away from Γ, VASP relaxed eight defect structures with PBEsol, and then, with r²SCAN, the best at each charge that the defect held. A relaxation stops, often at its first step in the second functional, once it is predicted to gain under 4 meV more in the first or 8 meV in the second, and that gain is counted. One that runs out of steps may have up to 50 meV left. The size correction (after Kumagai and Oba) uses a static permittivity of 7.2 to 7.3 by axis.", "Only the nearest neighbours are listed, so longer bonds may be left out.", "The remaining notes are on the crystal's structure and ground state.", "Nearly all the compounds of Fr from which the hull is built are copies of like elements' compounds, so a missing competing phase is likelier than usual.", "The gap in r²SCAN is typically 20 to 30% too narrow, by our tests."], "caution": "Some of these results are doubtful; see the notes after them.", "structure": {"cell": {"a": 5.263, "c": 9.144}, "sites": [["Fr", "1a", 0, 0, 0], ["Sc", "1b", 0, 0, 0.5], ["Se", "2d", "1/3", "2/3", 0.304], ["O", "2d", "1/3", "2/3", 0.1271], ["O", "6g", 0.0678, 0.3486, 0.3646]], "relaxed_in": "r²SCAN", "starting_structure": "a guess, made by putting other elements into another crystal's structure, with its cell estimated from like compounds, by learned potentials and a fit to DFT's volumes"}, "values": {"host_band_gap_eV": 6.21, "stable_charges": [0, -1], "further_charges_may_be_stable": true, "transition_levels": [{"charges": "0/-1", "above_valence_band_eV": 1.05, "below_conduction_band_eV": 5.17}]}, "ground_state": {"method": "r²SCAN", "program": "our DFT code", "energy_above_hull_meV_per_atom": 0, "magnetic_order": "none"}, "notes_on_the_results": {"notes": ["VASP then ran HSE06 on two of the defect's structures and on the perfect cell, with the atoms held. Those are the states that were stable in r²SCAN or might become so, and the hybrid hasn't tested any other charge. The valence-band top is the perfect cell's highest level, moved by r²SCAN's step from its k-point to the true top, and the gap of 6.2 eV is HSE06's by our DFT code. These values leave out spin–orbit coupling, which narrows the ground state's gap by 0.04 eV.", "As the Fermi level rises through the gap, the defect's charge goes from 0 to −1. (0/−1) lies 1.05 eV above the valence-band top and 5.17 eV below the conduction-band bottom. No positive state was found to be stable in the gap (but no starting structure put a second hole into the first one's distortion).", "Counting from the valence-band top, the study from r²SCAN's energies, in the same gap, has (0/−1) at 1.89 eV. That study's energy at a charge of 0 isn't plain r²SCAN's, whose self-interaction tends to spread a carrier. The trapped hole's energy is taken from its orbital, as calculated in the same structure without that carrier.", "At a charge of −1, it has 6 O at 2.09 Å, where Sc had 6 O at 2.09 Å. At a charge of 0, with one unpaired electron and 90% of the atoms' spin on two O, it has 5 O at 2.02 to 2.06 Å, where Sc had 6 O at 2.09 Å (of which 1 O is now 2.53 Å away), and lies 0.3 Å off the site.", "With self-interaction taken out, the study in r²SCAN traps a hole 1.89 eV from the valence-band top, at a charge of 0. Methods can differ by half an eV or more on such a carrier, even on one structure.", "At a charge of +1 at least one starting structure didn't settle, or rearranged the whole cell, and is left out.", "HSE06 often makes so wide a gap too narrow, by a few tenths of an eV or, in the widest, by over 2 eV, so levels may lie further from one edge or both than is given, and one just inside the true gap may be missed."]}, "run_times": {"this_property": ["Our DFT code, r²SCAN single point (12 atoms, 48 k-points): 10 s on 4 vCPUs (Intel Xeon).", "Our DFT code, HSE06 single point (12 atoms, 32 k-points): 19 s on 16 vCPUs (AMD EPYC).", "Our DFT code, r²SCAN single point with band energies (12 atoms, 144 k-points, bands at 4 k-points): 18 s on 4 vCPUs (Intel Xeon).", "Our DFT code, r²SCAN DFPT Γ-point phonons, permittivity and Born charges with their ground state (12 atoms, 48 k-points, 4×4×4 k-mesh for the field's response in a reduced basis, 128-point k-mesh for the sum of the electric susceptibility): 4.0 min on 16 vCPUs (Intel Xeon).", "pydefect, finite-size charge corrections, 13 runs: 2 to 4 s each on 4 vCPUs, summing to 29 s.", "Its runs, timed or not, include those on the perfect crystal, and the semilocal search for the defect's structures."]}}